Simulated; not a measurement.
{"formula": "SrSbAs", "space_group": "P2_1/m", "property": "relaxed structure and formation energy", "method": {"name": "r²SCAN+rVV10", "program": "dft"}, "notes": ["A learned potential took the relaxation's first steps, and DFT finished it. No distortion of lower symmetry was looked for, except any that an order of spins or orbitals brings, so the crystal may be unstable against one.", "The values with spin–orbit coupling rest on a further run, with no atom moved. All the others leave it out.", "The hull is built from a list of measured and predicted phases of these elements, in the same method. Most of those were relaxed by a learned potential and then loosely by DFT, which in a few left the potential's cell as it was.", "The states at the Fermi level are averaged over about 0.1 eV.", "The formation energy is relative to fcc Sr (ferromagnetic in r²SCAN+rVV10, unlike the real metal; the moments lower that metal by about 8 meV per Sr atom), rhombohedral Sb and grey As."], "structure": {"cell": {"a": 4.551, "b": 4.472, "c": 8.988, "beta": 92.85}, "sites": [["Sr", "2e", 0.2401, 0.25, 0.3316], ["Sb", "2e", 0.2887, 0.25, 0.9614], ["As", "2e", 0.2621, 0.25, 0.6758]], "relaxed_in": "r²SCAN+rVV10", "before_relaxation": {"source": "a calculated one from the Alexandria database", "space_group": "P2_1/m", "cell": {"a": 4.603, "b": 4.511, "c": 9.13, "beta": 93.28}, "sites": [["Sr", "2e", 0.2352, 0.25, 0.332], ["Sb", "2e", 0.2914, 0.25, 0.9609], ["As", "2e", 0.2679, 0.25, 0.6753]]}}, "values": {"formation_energy_eV_per_atom": -0.868, "energy_above_hull_meV_per_atom": 18, "cohesive_energy_eV_per_atom": 3.47, "band_gap_eV": 0.0, "states_at_fermi_level_per_eV_per_atom": 0.02, "unenhanced_sommerfeld_coefficient_mJ_per_K2_per_mol_of_atoms": 0.05, "density_g_per_cm3": 5.17, "volume_Å3_per_atom": 30.44, "magnetic_order": "none", "formation_energy_with_spin_orbit_eV_per_atom": -0.867, "band_gap_with_spin_orbit_eV": 0.0, "states_at_fermi_level_with_spin_orbit_per_eV_per_atom": 0.02, "dimensions_of_bonding": 3, "is_polar": false, "nearest_neighbours_Å": {"Sb–As": 2.56, "Sr–As": 3.09}, "neighbours": {"Sr": "5 As (1 at 3.09, 2 at 3.19 and 2 at 3.20 Å) [SrAs₅ square pyramid]", "Sb": "1 As at 2.56 Å and 2 Sb at 3.01 Å", "As": "1 Sb at 2.56 Å and 5 Sr (1 at 3.09, 2 at 3.19 and 2 at 3.20 Å) [AsSbSr₅ octahedron]"}, "shortest_distances_of_other_pairs_Å": {"Sr–Sb": 3.35}, "lowest_mixture_of_other_formulas": [{"formula": "Sr3As4", "space_group": "Fdd2", "share_of_atoms": 0.583, "formation_energy_eV_per_atom": -1.163, "structure_is_from": "the Materials Project"}, {"formula": "SrSb2", "space_group": "P2_1/m", "share_of_atoms": 0.25, "formation_energy_eV_per_atom": -0.818, "structure_is_from": "the Materials Project"}, {"formula": "Sb", "share_of_atoms": 0.167}], "energy_above_that_mixture_meV_per_atom": 15}, "notes_on_the_results": {"notes": ["Through its 5 As, Sr shares edges with 8 Sr, and corners with 4 Sr (Sr–As–Sr 178°). That count leaves out Sb.", "The crystal lies 18 meV per atom above another structure of this formula, one from Alexandria in space group P2_1/m too but with its atoms arranged differently. That structure has a formation energy of −0.886 eV per atom and 28.7 Å³ per atom, and is listed with 6 atoms in its primitive cell. On its own mesh of k-points, that structure's gap is zero in r²SCAN+rVV10.", "No moments survive from a start with parallel spins.", "It has no gap, as the valence and conduction bands overlap, by at least 0.27 eV.", "With spin–orbit coupling it has no gap, as the valence and conduction bands overlap by at least 0.09 eV. Without it there is none, as they overlap by at least 0.27 eV. The two overlaps come from different k-points, so a change in them needn't all be the coupling's."], "on_the_method": {"known_error": "On compounds with a large volume per atom in our tests, it missed measured formation enthalpies by 0.06 eV per atom and volumes by 1.7% on average. Its competing phases and elements may have used any of our builds. Put on one zero, their energies agreed within 0.13 meV per atom in nine of ten, but about one magnetic run in fifty ended in another state."}}, "run_times": {"relaxation_and_ground_state": ["The learned potential PET-MAD, first guess at the structure, which DFT may not use (6 atoms): 14 s on 4 vCPUs (AMD EPYC).", "r²SCAN+rVV10 single point, 4 runs (6 atoms): from 6 s (64 k-points, light settings) to 14 s (216 k-points) on 4 vCPUs (AMD EPYC), summing to 40 s.", "r²SCAN+rVV10 relaxation, 2 runs (6 atoms): 11 s (100 k-points, 8 steps) and 11 s (216 k-points, 7 steps) on 16 vCPUs (AMD EPYC).", "r²SCAN+rVV10 single point with band energies, 2 runs (6 atoms, 147 k-points): 7 s (bands at 204 k-points) and 16 s (bands at 1,164 k-points) on 16 vCPUs (AMD EPYC).", "r²SCAN+rVV10 single point with band energies, 2 runs (6 atoms, 147 k-points): 13 s (bands at 49 k-points) and 14 s (bands at 39 k-points) on 4 vCPUs (AMD EPYC).", "r²SCAN+rVV10 single point with density of states (6 atoms, 120 k-points, 960-point k-mesh for the density of states): 10 s on 16 vCPUs (AMD EPYC).", "r²SCAN+rVV10+SOC single point with density of states (6 atoms, 120 k-points, 960-point k-mesh for the density of states): 95 s on 16 vCPUs (AMD EPYC).", "r²SCAN+rVV10+SOC single point with band energies (6 atoms, 120 k-points, bands at 14 k-points): 9 s on 16 vCPUs (AMD EPYC).", "Together these used 48 vCPU-minutes."]}}